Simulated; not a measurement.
{"material": "amorphous Hf₀.₈Ca₀.₂O₁.₈ on GaN", "family": "amorphous insulators on GaN and silicon carbide", "design": {"channel": "GaN", "host": "Hf", "guest": "Ca", "share": 0.2, "nitrogen": 0}, "what": "one cell of amorphous Hf₀.₈Ca₀.₂O₁.₈", "formula": "Ca7Hf28O63", "method": "Quenched from the melt with the learned potential PET-MAD, which also gave the vibrations, and relaxed with its cell in r²SCAN (our DFT code). The gap with vibrations is from one snapshot, so its difference from the gap at rest is noisy. A gap is at Γ. It passes over one filled level for every 20 anions, and up to as many empty ones that are spread over fewer than ten atoms. The optical permittivity is from r²SCAN in VASP.", "check_against_measurements": {"summary": "Barriers for holes were compared with 18 photoemission values from three groups, mostly of simple oxides on GaN. A change of insulator within one group's values was 0.63 eV off, against 1.03 eV for predicting no change, but among the metal oxides alone it was hardly better than predicting no change. Barriers for electrons failed the same check (1.6 eV off, no better than no change), and oxynitrides, the interface's own dipole and the other properties are unchecked.", "properties": {"barrier for holes": {"bar": "missed, with an error in a change of 0.63 eV, where 0.5 was allowed and predicting no change gives 1.03", "least_change_taken_as_resolved": "0.65 eV"}}, "failed": {"barrier for electrons": "an error in a change of 1.63 eV, against a bar of 0.50 and 1.60 for predicting no change"}}, "caveats": ["The hybrid's gaps of these glasses can miss those of real films by about 2 eV either way. Silica's is 9.9 eV against a measured 8.9 (Afanas'ev and Stesmans, 2000), and MgO's barriers on GaN are 2.3 eV for holes and 0.1 for electrons, against a measured 1.2 and 2.8 (Supardan and colleagues, 2019)."], "caution": "Some of these results are doubtful; see the notes after them.", "quench_ps": 14.1, "partly_crystallised": false, "density_g_cm3": 7.086, "optical_permittivity_zz": 3.532, "gap_ev": {"r2scan": 4.536, "hse06": 5.536, "dielectric_dependent_pbe0": 6.583, "dielectric_dependent_pbe0_with_vibrations": 6.267}, "cations": {"Ca": {"anions_around": 5.429, "median_bond_angstrom": 2.366}, "Hf": {"anions_around": 5.857, "median_bond_angstrom": 2.072}}, "largest_force_left_ev_angstrom": 0.034, "structure_from_learned_potential": {"lattice_angstrom": [[11.375, 0.0, 0.0], [0.0, 11.375, 0.0], [0.0, 0.0, 11.375]], "sites_fractional": [["O", 0.7659, 0.0452, 0.4847], ["O", 0.5973, 0.7554, 0.885], ["O", 0.583, 0.9278, 0.1272], ["O", 0.0674, 0.0636, 0.7295], ["Ca", 0.4733, 0.7847, 0.5609], ["Hf", 0.9205, 0.4962, 0.1005], ["O", 0.1937, 0.3043, 0.9544], ["Hf", 0.379, 0.5579, 0.1531], ["Hf", 0.8944, 0.7009, 0.3417], ["O", 0.6516, 0.8492, 0.6608], ["O", 0.2415, 0.7072, 0.8961], ["Hf", 0.9181, 0.1317, 0.0206], ["O", 0.8901, 0.5057, 0.9199], ["O", 0.5519, 0.3385, 0.2562], ["O", 0.8704, 0.771, 0.7348], ["Ca", 0.9368, 0.4338, 0.4945], ["O", 0.1391, 0.8683, 0.1112], ["O", 0.1972, 0.5228, 0.1324], ["Hf", 0.2712, 0.328, 0.6514], ["Hf", 0.1458, 0.0306, 0.1867], ["O", 0.2984, 0.4666, 0.7581], ["O", 0.2483, 0.1772, 0.1629], ["Hf", 0.1638, 0.157, 0.8498], ["O", 0.4662, 0.0107, 0.5455], ["Hf", 0.4325, 0.7134, 0.8953], ["Hf", 0.9474, 0.6818, 0.8807], ["Hf", 0.4257, 0.2266, 0.1916], ["O", 0.0932, 0.0751, 0.0079], ["Ca", 0.9024, 0.1696, 0.6753], ["O", 0.521, 0.6824, 0.1788], ["O", 0.012, 0.6512, 0.0474], ["O", 0.0598, 0.5625, 0.7786], ["O", 0.5761, 0.624, 0.4605], ["Ca", 0.4383, 0.0468, 0.7526], ["Hf", 0.8596, 0.1382, 0.3508], ["Hf", 0.1244, 0.6916, 0.1859], ["Hf", 0.4308, 0.851, 0.1779], ["O", 0.9496, 0.2286, 0.8786], ["Hf", 0.7932, 0.888, 0.5669], ["O", 0.8371, 0.3127, 0.3227], ["O", 0.265, 0.0055, 0.8514], ["Hf", 0.5898, 0.109, 0.4468], ["Hf", 0.1753, 0.3452, 0.1231], ["Hf", 0.2475, 0.4914, 0.4189], ["Hf", 0.1348, 0.2263, 0.4336], ["O", 0.4523, 0.5602, 0.982], ["O", 0.0312, 0.8001, 0.3073], ["O", 0.6922, 0.1368, 0.2905], ["O", 0.3368, 0.2185, 0.7767], ["O", 0.9622, 0.633, 0.4848], ["O", 0.2645, 0.1671, 0.5318], ["O", 0.3018, 0.7176, 0.1643], ["O", 0.8067, 0.7523, 0.9525], ["O", 0.9756, 0.5669, 0.2521], ["O", 0.1499, 0.0635, 0.3626], ["Hf", 0.642, 0.0525, 0.0272], ["Ca", 0.5354, 0.4275, 0.4444], ["O", 0.2248, 0.6107, 0.5546], ["O", 0.3104, 0.9645, 0.2428], ["Hf", 0.2238, 0.6283, 0.73], ["O", 0.7577, 0.1989, 0.0701], ["O", 0.0432, 0.839, 0.8792], ["O", 0.1145, 0.2915, 0.7327], ["O", 0.5125, 0.1743, 0.0555], ["O", 0.2637, 0.8601, 0.4786], ["O", 0.1336, 0.3837, 0.526], ["O", 0.9744, 0.8761, 0.5365], ["O", 0.8855, 0.3757, 0.6733], ["O", 0.1346, 0.7786, 0.6688], ["O", 0.1822, 0.3463, 0.3115], ["O", 0.3858, 0.8552, 0.9963], ["O", 0.9627, 0.0937, 0.209], ["O", 0.6046, 0.2531, 0.5199], ["O", 0.7565, 0.6665, 0.2321], ["O", 0.6033, 0.0041, 0.8659], ["O", 0.8404, 0.9857, 0.7168], ["Hf", 0.9851, 0.3985, 0.805], ["Hf", 0.6174, 0.7207, 0.331], ["O", 0.9668, 0.2008, 0.4799], ["O", 0.3645, 0.4066, 0.5259], ["O", 0.4427, 0.1321, 0.3426], ["O", 0.363, 0.3743, 0.1133], ["Hf", 0.2049, 0.8716, 0.9472], ["O", 0.4972, 0.8504, 0.3513], ["Hf", 0.0112, 0.9006, 0.713], ["Hf", 0.7114, 0.3085, 0.1999], ["Hf", 0.3225, 0.0132, 0.4254], ["Ca", 0.6717, 0.6442, 0.0465], ["O", 0.3911, 0.511, 0.319], ["O", 0.7504, 0.4576, 0.117], ["O", 0.9975, 0.3409, 0.1027], ["O", 0.758, 0.801, 0.4158], ["Ca", 0.3788, 0.372, 0.9121], ["O", 0.1785, 0.6408, 0.3498], ["O", 0.8129, 0.0017, 0.9716], ["Hf", 0.1207, 0.7515, 0.4872], ["Hf", 0.7295, 0.8651, 0.8307], ["O", 0.3927, 0.7096, 0.7257]]}, "structure_after_r2scan": {"lattice_angstrom": [[11.445, -0.202, -0.054], [-0.202, 11.096, -0.003], [-0.054, -0.003, 11.604]], "sites_fractional": [["O", 0.7628, 0.0452, 0.4847], ["O", 0.5981, 0.759, 0.8898], ["O", 0.588, 0.9236, 0.1225], ["O", 0.0713, 0.0624, 0.729], ["Ca", 0.4727, 0.7866, 0.561], ["Hf", 0.9227, 0.4875, 0.096], ["O", 0.1918, 0.3089, 0.9553], ["Hf", 0.3776, 0.5588, 0.1564], ["Hf", 0.8942, 0.7015, 0.3381], ["O", 0.6551, 0.8419, 0.6601], ["O", 0.2435, 0.7077, 0.8955], ["Hf", 0.9203, 0.1323, 0.0217], ["O", 0.8942, 0.4951, 0.9195], ["O", 0.5515, 0.3439, 0.2525], ["O", 0.8717, 0.765, 0.7392], ["Ca", 0.9326, 0.4263, 0.4931], ["O", 0.1387, 0.8625, 0.1109], ["O", 0.1943, 0.5197, 0.1353], ["Hf", 0.2708, 0.329, 0.6511], ["Hf", 0.14, 0.0236, 0.1908], ["O", 0.3009, 0.4732, 0.7557], ["O", 0.2457, 0.1735, 0.1637], ["Hf", 0.1614, 0.1574, 0.853], ["O", 0.4648, 0.0144, 0.5465], ["Hf", 0.4323, 0.7215, 0.8983], ["Hf", 0.9468, 0.6776, 0.8837], ["Hf", 0.4244, 0.2253, 0.1915], ["O", 0.0907, 0.0721, 0.0115], ["Ca", 0.9111, 0.1672, 0.6709], ["O", 0.5188, 0.6848, 0.1853], ["O", 0.0148, 0.648, 0.046], ["O", 0.063, 0.5664, 0.7803], ["O", 0.5707, 0.6323, 0.4585], ["Ca", 0.4342, 0.0475, 0.7521], ["Hf", 0.855, 0.1349, 0.346], ["Hf", 0.1231, 0.6882, 0.1887], ["Hf", 0.4317, 0.8553, 0.1817], ["O", 0.9556, 0.2231, 0.8778], ["Hf", 0.7935, 0.8869, 0.5672], ["O", 0.8365, 0.3128, 0.3152], ["O", 0.265, 0.0089, 0.8584], ["Hf", 0.5897, 0.109, 0.4464], ["Hf", 0.174, 0.3391, 0.1238], ["Hf", 0.2469, 0.4912, 0.4209], ["Hf", 0.1314, 0.2227, 0.4342], ["O", 0.4485, 0.5669, 0.9867], ["O", 0.0343, 0.8048, 0.3071], ["O", 0.6878, 0.1328, 0.2902], ["O", 0.3353, 0.2222, 0.7774], ["O", 0.9594, 0.6291, 0.4776], ["O", 0.2615, 0.1666, 0.5328], ["O", 0.3013, 0.7192, 0.172], ["O", 0.8076, 0.7471, 0.9504], ["O", 0.9705, 0.5683, 0.2451], ["O", 0.1504, 0.0594, 0.3626], ["Hf", 0.6415, 0.0509, 0.0204], ["Ca", 0.5314, 0.4302, 0.4395], ["O", 0.2246, 0.613, 0.555], ["O", 0.3106, 0.9665, 0.2442], ["Hf", 0.2263, 0.635, 0.7286], ["O", 0.7607, 0.1949, 0.0716], ["O", 0.0483, 0.8363, 0.8765], ["O", 0.1164, 0.2934, 0.7342], ["O", 0.5185, 0.1732, 0.0651], ["O", 0.2673, 0.8575, 0.4749], ["O", 0.1337, 0.3811, 0.5267], ["O", 0.974, 0.8741, 0.539], ["O", 0.8906, 0.3731, 0.6733], ["O", 0.1391, 0.7836, 0.6647], ["O", 0.1785, 0.3423, 0.3124], ["O", 0.3861, 0.8592, 0.0029], ["O", 0.9602, 0.0872, 0.2112], ["O", 0.6129, 0.2601, 0.5111], ["O", 0.7514, 0.6687, 0.2351], ["O", 0.6015, 0.0076, 0.8601], ["O", 0.8436, 0.9837, 0.7151], ["Hf", 0.9896, 0.3976, 0.8034], ["Hf", 0.6186, 0.73, 0.3322], ["O", 0.9628, 0.1993, 0.4744], ["O", 0.3647, 0.4112, 0.528], ["O", 0.4424, 0.1397, 0.3461], ["O", 0.361, 0.3729, 0.1126], ["Hf", 0.2059, 0.8712, 0.9518], ["O", 0.5059, 0.8654, 0.3492], ["Hf", 0.0127, 0.8947, 0.7125], ["Hf", 0.7068, 0.3048, 0.1976], ["Hf", 0.3215, 0.0179, 0.4256], ["Ca", 0.6692, 0.649, 0.0533], ["O", 0.3858, 0.5087, 0.3184], ["O", 0.7527, 0.4561, 0.113], ["O", 0.9959, 0.327, 0.1002], ["O", 0.7652, 0.8039, 0.414], ["Ca", 0.3745, 0.3803, 0.9117], ["O", 0.1737, 0.6373, 0.3516], ["O", 0.8098, 0.999, 0.9658], ["Hf", 0.1206, 0.751, 0.4872], ["Hf", 0.7335, 0.8645, 0.8299], ["O", 0.3926, 0.7265, 0.7301]]}, "notes_on_the_results": {"known_limit": "Against 12 measured cases on GaN and SiC, ten of this method's conduction edges were within about 0.8 eV, as often high as low. MgO's was about 3 eV too low, and that of an oxide of Al and Ti 1.5 eV too high. So a change in the barrier for electrons between insulators was no better than predicting none. "}, "run_times": ["r²SCAN and HSE06 on the channel's crystal in our DFT code (4 atoms): 11 s on 16 vCPUs (Intel Xeon).", "melt, quench and vibrations of the glass with PET-MAD, 6 runs (98 atoms): 2,226 to 2,984 s each on 4 vCPUs (AMD EPYC).", "r²SCAN relaxation of the glass in our DFT code, 6 runs (98 atoms): 132 to 1,008 s each on 16 vCPUs (AMD EPYC, Intel Xeon).", "levels of the glass in our DFT code, once with HSE06 and twice with dielectric-dependent PBE0, 6 runs (98 atoms): 414 to 530 s each on 16 vCPUs (AMD EPYC).", "melt and quench of the insulator on the channel with PET-MAD, 10 runs (289 atoms): 1,021 to 2,024 s each on 16 vCPUs (AMD EPYC, Intel Xeon).", "r²SCAN relaxation of the stack in our DFT code, 10 runs (379 atoms): 470 to 674 s each on 16 vCPUs (AMD EPYC, Intel Xeon)."]}